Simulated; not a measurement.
{"formula": "TlMnPuSe3", "space_group": "Cmcm", "property": "electric field gradients and quadrupole couplings", "method": {"name": "r²SCAN+rVV10", "program": "dft", "known_error": "In our tests on 74 crystals, none a known magnet or with a U, 83 quadrupole couplings lay typically 10% from the measured ones, but small ones can be far off, and in four salts with nearly degenerate d orbitals Fe's Mössbauer splittings were mostly 1.6 to 3 times too large."}, "notes": ["The gradients are for atoms at rest. Vzz is the tensor's principal value of largest size. A coupling is the size of eQVzz/h, for the isotope's tabulated quadrupole moment Q (Stone, IAEA, INDC(NDS)-0833, 2021). A site's number counts its element's sites in the structure's order.", "Spin–orbit coupling is left out, which can move the gradients at and beside Tl and Pu. In our tests it moved some heavy elements' by next to nothing, and Bi's in Bi₂Se₃ by over half.", "We haven't compared a gradient at Tl with measurement, so the known error doesn't cover it.", "The gradients are those of the magnetic state, whose order, uneven filling of the orbitals or slight distortion can give a site a gradient or an asymmetry that the structure's symmetry forbids. Where it makes a site's atoms differ, the largest is given. An NQR line leaves out the hyperfine field of that order, which would split it.", "The remaining notes are on the crystal's structure and ground state.", "A partly filled 5f shell has several states in r²SCAN, and a calculation can end in one that is up to 0.1 eV per atom above the lowest, with another gap and another ranking of the magnetic orders.", "r²SCAN puts the filled 5f levels of plutonium too high and the empty ones too low, so the real gap may be much wider than r²SCAN's.", "With spin–orbit coupling a gap in r²SCAN+rVV10 is usually too narrow, so it needn't be nearer the real one than the gap without.", "r²SCAN+rVV10 can choose the wrong magnetic order, or give one to a crystal that really has none."], "caution": "Some of these results are doubtful; see the notes after them.", "structure": {"cell": {"a": 4.234, "b": 14.047, "c": 11.249}, "sites": [["Tl", "4c", 0, 0.2511, 0.25], ["Mn", "4c", 0, 0.5398, 0.25], ["Pu", "4a", 0, 0, 0], ["Se", "4c", 0, 0.9369, 0.25], ["Se", "8f", 0, 0.3663, 0.5631]], "relaxed_in": "r²SCAN+rVV10", "starting_structure": "a calculated one from the Alexandria database"}, "values": {"sites": {"Tl": {"Vzz_1e21_V_per_m2": 3.98, "asymmetry": 0.71}, "Mn": {"Vzz_1e21_V_per_m2": -3.27, "asymmetry": 0.45, "Vzz_axis": "along c", "isotope": "55Mn", "quadrupole_coupling_size_MHz": 26.1, "highest_NQR_line_MHz": 7.55}, "Pu": {"Vzz_1e21_V_per_m2": null}, "Se1": {"Vzz_1e21_V_per_m2": -7.95, "asymmetry": 0.8}, "Se2": {"Vzz_1e21_V_per_m2": 5.79, "asymmetry": 0.52}}}, "ground_state": {"method": "r²SCAN+rVV10", "program": "dft", "energy_above_hull_meV_per_atom": 34, "magnetic_order": "antiferromagnetic"}, "notes_on_the_results": {"notes": ["In 10²¹ V/m², Vzz comes out as +15.1 (asymmetry 0.92) at Pu. That isn't given as a value, since the f shell may be partly filled, and this calculation can't be relied on for which of its orbitals are filled.", "By Löwdin's projections, Mn's d orbitals hold 5.39 electrons, and dxy + dx²−y² − (dxz + dyz)/2 − dz² is −0.03, with z along the axis of Vzz. These counts move charge from anions to cations, so they compare only between sites with like neighbours, and to about 0.03 electron. A positive imbalance makes Vzz more positive, but uneven p orbitals, which aren't counted, often outweigh it.", "Where the asymmetry is near 1, Vzz's sign and axis say little.", "The remaining notes are on the crystal's structure and ground state.", "The ground state's moments on plutonium are the spins alone, without the orbital moments that spin–orbit coupling brings. The real moments on plutonium, and their order, may be quite different, or they may vanish.", "In its magnetic order, a distortion shifts atoms by up to 0.01 Å, which is averaged out in the structure that is given.", "The ground state's band edges weren't searched for again with spin–orbit coupling, so its gap with that may be too wide."]}, "run_times": {"this_property": ["r²SCAN+rVV10 single point with electric field gradients (24 atoms, 60 k-points, spin-polarised): 3.0 min on 16 vCPUs (Intel Xeon).", "r²SCAN+rVV10 single point (24 atoms, 60 k-points, spin-polarised): 5.1 min on 16 vCPUs (Intel Xeon).", "Together these used 2.2 vCPU-hours."]}}